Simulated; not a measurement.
{"fragment": "Si2H6", "formula": "Si2H6", "covered_by": "O*, 23 in the cell, or 17.0 a nm²", "face": "Mo₃Si(110)", "about": "Part of a network of reactions for the thermal atomic layer deposition of Mo3Si on itself. The slab was cut from the crystal at rev-vdW-DF2's lattice (a = 4.891 Å), and is 6.7 Å thick, with its lowest 44% of atoms held and Si outermost. In rev-vdW-DF2 it had the lowest surface energy of 15 endings of 5 low-index faces that aren't polar, each in its smallest cell, at chemical potentials midway between those of the film's equilibria with its two neighbouring solids. In rev-vdW-DF2's tests of this slab with Cl, CO and an adatom, a finer k-mesh than the energies' moved an energy of adsorption by up to 0.008 eV (0.5%), a wider cell (where the site was the same) by 0.005 eV (0.3%), and more held layers by 0.05 eV (3.1%), where the percentages are of those energies' mean size.", "method": "Plane-wave PAW DFT in our DFT code. rev-vdW-DF2 made the structures and vibrations, from starts that learned potentials proposed, and r²SCAN+rVV10, optB88-vdW and RPBE are single points on those structures. optB88-vdW is close kin to rev-vdW-DF2, so their agreement shows little. RPBE has no dispersion, so it binds large fragments too weakly, to the slab and to each other. A star marks what is adsorbed. Energies are electronic, with no zero-point energy unless they say so. PET-MAD ran with D3 dispersion. The slab is Mo48Si24, with its lowest 32 atoms held, in a cell of 1.35 nm² by 25 Å, with a dipole correction. Its k-mesh is 2×2 shifted for structures and 3×3 shifted for energies, which are extrapolated from a Gaussian smearing of 0.2 eV. Each energy had a search for lower electronic states. rev-vdW-DF2's also tested for a magnet, and the other methods have spin only where it found one. In a bond or a structure the slab's atoms are marked (s) and the layer's (l), and z is from the slab's highest atom under the layer alone. Atoms count as bonded within 1.22 times the sum of their covalent radii plus 0.1 Å, and hollows of different stacking aren't told apart. Wavenumbers are with the slab held still, so by the reduced mass the stretch of a bond to one of its atoms is too low, by up to about half where that atom is much the lighter. The layer is held still too, so the stretch of a heavy atom's bond to one of its light atoms can be several times too low. The layer's copies are spectators, and whatever the equation names is added to them. Every structure has that same count, which stay whole on the slab but are arranged anew, and its energy is taken against the layer alone, as its own search arranged it, which needn't be the lowest way. What is added can squeeze the spectators into the rest of a small cell, which can cost more than on a wide face at this coverage. Only a metal atom that is added, bare or in a complex, may bond to spectators, and not if one of its ligands is their like. Any other bond to one counts as another species, and so as another step. Whether such a layer would form, or last at a process's temperature, isn't tested here.", "the_layer_alone_in_rev-vdW-DF2": {"copies_by_their_bonds": {"O to 2 Mo and 1 Si": 15, "O to 1 Mo and 1 Si": 3, "O to 2 Si": 2, "O to 1 Mo and 2 Si": 1, "O to 4 Mo and 1 Si": 1, "O to 3 Mo and 1 Si": 1}, "copies_under_a_slab_atom": 3, "it_rebuilds_the_face": "It moves atoms of the slab by up to about 1.2 Å."}, "known_errors": ["Against 9 binding energies of H, O and small molecules on Ru, Rh and Ir, derived from measurements, the mean absolute error was 0.33 eV (29% of the mean size) in rev-vdW-DF2, 0.49 (43%) in r²SCAN+rVV10, 0.33 (29%) in optB88-vdW and 0.29 (25%) in RPBE. In rev-vdW-DF2, all of them were too strong. RPBE's error is mostly that of NH₃ and two alkanes, which it binds too weakly or not at all. In rev-vdW-DF2, 7 differences between them of over 0.2 eV (0.61 on average) were 25% off, and 100% had the right sign. So rev-vdW-DF2 missed our pass mark (0.2 eV and 25%, with differences under 50% off and 85% right in sign). Trends between faces are barely tested. No measured case had a halogen, a precursor or a large ligand, or was on Mo or a compound.", "That check is of clean faces. Among spectators only two values were checked, water's binding among O on Ru and CO's barrier to burning among O on Rh (with 0.44 of a layer, against the measured 0.5), and the mean absolute error was 0.18 eV (20% of the mean size) in rev-vdW-DF2, 0.33 (37%) in r²SCAN+rVV10, 0.18 (21%) in optB88-vdW and 0.27 (30%) in RPBE. These are too few for a pass.", "A lower arrangement may exist. A fragment that is no step's reactant has seldom had such a start.", "Of 161 random states and tops on covered faces, a search twice as long from another seed found one lower by over 0.1 eV for 29 (18%), by 1.12 eV at most, and only a higher one for 25. It found one for 1 of the 2 that had none.", "In 14 random cases with no spin in the narrower cells, VASP's r²SCAN+rVV10 gave the saddles' heights over their two ends within 0.008 eV of this program's on average (1.0% of their mean size), and 0.04 eV at worst."], "search": "The learned potential PET-MAD relaxed 112 starts, and then 96 changes to the lowest. The starts brought the free molecule down onto the layer or into a hole in it, or took its poses from the clean face, so a lower form may lie behind a barrier. Some were set aside, as two spectators came within bonding distance (38 starts); one of the slab's atoms left its site (11 starts); it bonded to a spectator (9 starts); it broke up (1 start). Another learned potential relaxed the lowest again. DFT relaxed 7 of the proposed structures.", "reaction": "Si2H6(g) → Si2H6*", "its_energy_eV": {"covered": {"rev-vdW-DF2": -0.56, "r²SCAN+rVV10": -0.59, "optB88-vdW": -0.79, "RPBE": 0.3, "range": "1.09 eV, 195% of their mean size (0.23 eV without RPBE)", "signs": "differ, but only by RPBE's"}, "clean": {"rev-vdW-DF2": -1.72, "r²SCAN+rVV10": -1.86, "optB88-vdW": -1.53, "RPBE": -0.82}}, "rise_from_the_clean_face_eV": {"rev-vdW-DF2": 1.16, "r²SCAN+rVV10": 1.27, "optB88-vdW": 0.74, "RPBE": 1.11, "range": "0.53 eV, 50% of their mean size (0.53 eV without RPBE)", "signs": "agree"}, "in_rev-vdW-DF2": {"bonded": "H to 1 Si", "bonded_on_the_clean_face": "Si to 2 Mo and 2 Si; H to 1 Mo; Si to 1 Mo and 1 Si; H to 1 Si", "bonds_to_the_slab_Å": {"H7–Si(s)": [1.7]}, "own_bonds_Å": {"Si1–H2": 1.49, "Si1–H3": 1.49, "Si1–H4": 1.49, "Si1–Si5": 2.35, "Si5–H6": 1.48, "Si5–H7": 1.58, "Si5–H8": 1.49}, "bader_charge_e": 0.1, "bader_charges_e": {"Si1": 2.24, "H2": -0.64, "H3": -0.62, "H4": -0.61, "Si5": 1.65, "H6": -0.59, "H7": -0.7, "H8": -0.62}, "work_function_eV": {"the_layer_alone": 6.19, "with_it": 5.14}, "wavenumbers_cm-1": "49 65 86 97 140 167 353 411 461 479 586 624 771 842 898 906 916 1056 1935 2161 2176 2185 2200 2225", "to_the_nearest_spectators_Å": ["H7–O(l) 2.46", "H6–O(l) 2.66", "H3–O(l) 2.91"], "structure_Å": "Si1 0.00 0.00 2.76; H2 -0.41 -0.08 4.19; H3 -1.00 -0.70 1.91; H4 0.19 1.42 2.35; Si5 2.07 -1.11 2.63; H6 2.14 -2.42 1.93; H7 2.99 -0.15 1.78; H8 2.88 -1.11 3.88; Si(s) 3.64 -0.12 0.22; O(l) 4.47 1.24 0.39; O(l) 2.71 -3.00 -0.60; O(l) -1.78 -0.63 -0.88"}, "notes": ["Si2H6* is bound differently on the clean face (Si to 2 Mo and 2 Si; H to 1 Mo; Si to 1 Mo and 1 Si; H to 1 Si), so the two faces' values are of unlike states."], "doubts": ["Some of these results are doubtful; see the notes after them."], "notes_on_the_results": {"doubts": ["Si2H6*, with the layer, moves an atom of the slab by about 1.76 Å, so it doesn't simply lie on the face as that was cut.", "On PET-MAD 31 of 112 starts of Si2H6* broke up, so it may split where it reaches the slab, as most of those starts put it in a ready hole in the layer. Its state is only the lowest that stayed whole."]}, "run_times": ["a search for a fragment's layers with the learned potential PET-MAD (104 atoms): 3,660 s on 16 vCPUs (AMD EPYC).", "anneals by molecular dynamics, and relaxations with a learned potential, and not DFT (95 atoms): 125 s on one shared H100.", "relaxations with a learned potential, and not DFT, 2 runs (95 to 103 atoms): 3 s each on one shared H100.", "rev-vdW-DF2 relaxation of a slab in our DFT code, 12 runs (95 to 103 atoms): 105 to 643 s each on 16 vCPUs (AMD EPYC, Intel Xeon).", "rev-vdW-DF2 single point on a slab in our DFT code, with a search for lower electronic states, 6 runs (95 to 103 atoms): 63 to 1,166 s each on 16 vCPUs (AMD EPYC, Intel Xeon).", "a search for a fragment's poses with the learned potential PET-MAD (80 atoms): 496 s on 16 vCPUs (AMD EPYC).", "a search for a fragment's poses among spectators with the learned potential PET-MAD (103 atoms): 1,325 s on 16 vCPUs (AMD EPYC).", "r²SCAN+rVV10 single point on a slab in our DFT code, with a search for lower electronic states, 3 runs (95 to 103 atoms): 657 to 846 s each on 16 vCPUs (Intel Xeon).", "optB88-vdW single point on a slab in our DFT code, with a search for lower electronic states, 3 runs (95 to 103 atoms): 69 to 95 s each on 16 vCPUs (AMD EPYC, Intel Xeon).", "RPBE single point on a slab in our DFT code, with a search for lower electronic states, 3 runs (95 to 103 atoms): 43 to 66 s each on 16 vCPUs (AMD EPYC, Intel Xeon).", "rev-vdW-DF2 force constants of an adsorbate by finite differences in our DFT code, 2 runs (103 atoms): 337 to 577 s each on 16 vCPUs (AMD EPYC, Intel Xeon)."]}